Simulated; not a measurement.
{"formula": "Ga3Al2P3S3", "space_group": "Pmm2", "property": "self-trapping of a carrier as a small polaron", "of": {"carrier": "electron"}, "method": {"name": "r²SCAN supercell at one k-point, searched from several distortions in PBEsol, with the carrier's self-interaction avoided by taking its energy from an orbital of the distorted, neutral cell and its forces from a run with a twentieth of it, and corrected for the cell's size", "program": "VASP 6.6.1, with our DFT code for the permittivities, and pydefect 0.10.1 for the correction", "known_error": "In 34 cases in oxides and halides, of which only three were free holes, it agreed with measurement on whether a carrier traps itself."}, "notes": ["A starting distortion around a single atom was calculated for Ga, and for no other element.", "Only a few of the crystal's bonds and sites were distorted, so a trap elsewhere isn't ruled out.", "The remaining notes are on the crystal's structure and ground state.", "The gap in r²SCAN is typically 20 to 30% too narrow, by our tests."], "values": {"trapping_energy_eV": 0.0}, "structure": {"cell": {"a": 3.784, "b": 11.364, "c": 5.423}, "sites": [["Ga", "1a", 0, 0, 0], ["Ga", "2h", 0.5, 0.1678, 0.492], ["Al", "2g", 0, 0.344, 0.9824], ["P", "1c", 0.5, 0, 0.7445], ["P", "2g", 0, 0.1737, 0.2393], ["S", "1b", 0, 0.5, 0.2175], ["S", "2h", 0.5, 0.3362, 0.7348]], "relaxed_in": "r²SCAN", "starting_structure": "a calculated one, made by putting other elements into a structure from the Materials Project or the Crystallography Open Database and relaxing it with the learned potential PET-OMat"}, "ground_state": {"method": "r²SCAN", "program": "our DFT code", "energy_above_hull_meV_per_atom": 37, "magnetic_order": "none"}, "notes_on_the_results": {"notes": ["The supercell has 66 atoms, and its images lie 10.8 Å apart. In that cell, at one mean-value k-point, away from Γ, VASP relaxed three starting distortions with PBEsol, and then with r²SCAN the lowest that stayed localised and the likeliest that didn't. In r²SCAN, at that k-point, the undistorted cell's lowest empty orbital is 61% on Ga, 16% on S, 14% on P and 8% on Al, counting only what lies within spheres about the atoms, which would miss much of it if it is s-like.", "No self-trapped electron was found. Held on and around one Ga (one with 3 P and 1 S neighbours), it costs 0.51 eV more than a free electron at the conduction-band bottom, and is on the verge of spreading out. So the trapping energy is given as 0. A large polaron, wider than the cell, isn't ruled out."]}, "run_times": {"this_property": ["Our DFT code, r²SCAN single point (11 atoms, 40 k-points): 10 s on 4 vCPUs (Intel Xeon).", "Our DFT code, r²SCAN DFPT Γ-point phonons, permittivity and Born charges with their ground state (11 atoms, 64 k-points, further k-points of its own for the field's response): 59 s on 16 vCPUs (Intel Xeon).", "pydefect, finite-size charge corrections, 3 runs: 2 to 6 s each on 4 vCPUs (AMD EPYC), summing to 11 s."]}}